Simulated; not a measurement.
{"film": "amorphous In–Ga–Zn oxide (In:Ga:Zn = 3:1:2)", "defect": "one added H", "series": "Added H atoms in amorphous In–Ga–Zn oxide (In:Ga:Zn = 3:1:2), from site to site", "method": "Plane-wave PAW DFT in our DFT code, at the one k-point (¼, ¼, ¼) and at the film's own fixed lattice. r²SCAN found the structures, with the middle of a smooth cutoff at 330 eV in the searches and then at 540 eV. HSE06, DD-PBE0 and HISS are single points at those structures, at 510 eV. DD-PBE0 has 1/ε∞ = 0.26 of exact exchange, by the film's calculated ε∞, and HISS is a double range-separated hybrid. An even number of electrons was relaxed without spin, and then tested for a lower magnetic state in r²SCAN, but in the hybrids only at saddles with a narrow gap. \"HSE06, relaxed\" is no single point, but has each structure converged again in HSE06. At each charge DFT relaxed starting structures about the site, and for a full shell that stayed there a learned potential proposed more. The lowest form at the site was taken, which needn't be the lowest in the cell. Where hops were searched, it then settled, step by step, into any lower minimum that it reaches with its electrons kept, either over less than 0.2 eV or, if that minimum is no hop away, by a way no higher than its lowest hop. Values are for the settled form unless they say otherwise. H was searched throughout one sphere, of radius 3.5 Å about an O, so its forms lie at different places. At +1 it's a hydroxyl. At −1 it was searched as H⁻ on metal, and separately as a hydroxyl beside two electrons that metals trap within 4.2 Å of the H, and a level takes the lower of those in each method unless it says otherwise. That second search mostly began by drawing two metals together as the O between them made way. It had no learned potential, hops or settling, so how fast its form arises is unknown, and charge 0 wasn't started from it. A formation energy has the Fermi level at the conduction edge, counts O from ½O₂ and H from ½H₂ at rest, and has Kumagai and Oba's correction for a charge's images. A level (q/q′) is the Fermi level at which those charges tie. Levels are counted from the same method's conduction edge in the perfect cell, with its atoms at rest, so a negative one is in the gap and a positive one in the band. That edge is at Γ, from a 2×2×2 mesh. Electrons that spread over more than a quarter of the atoms are the band's, and give no value. Atoms' shares and charges, lengths and harmonic wavenumbers are r²SCAN's. A free energy adds the ideal gas and three modes for each atom that comes or goes, and no other change in the film's vibrations or edges. To see whether the glass itself had relaxed, each full shell's form was undone, with any missing O put back in the best of up to 25 holes. A form one hop away wasn't, and may include such a gain. It's the end of one of the lowest few hops, and others may end lower. In, Ga and Zn count as bonded to O within 2.65, 2.35 and 2.5 Å, and to H within 2.45, 2.2 and 2.25. A bond to O is broken or made if it passes that by 0.15 Å on both sides. Coordinates are in Å from the O, the vacant site, the H or the middle of two H.", "film's_making": "The film is modelled by 7 cubic, periodic and stoichiometric cells of 168 atoms, with no surface and no hydrogen of their own. A learned potential cooled each from a melt, at 10 K/ps from 1,900 to 700 K, at no pressure. 1 more of this film's cells was dropped for beginning to crystallise. r²SCAN relaxed the cells to zero pressure, though a cube keeps a shear stress of about 1 GPa, and aged them: it put a vacancy (neutral, and +2) or a proton at each O, or a hydride beside each metal atom, relaxed, undid that and relaxed again, and kept any form that was over 0.04 eV lower with no O–O or metal–metal bond. A wider search can still find lower ones. A sputtered or ALD film isn't made so, and its structure may differ.", "known_errors": "At 34 sites r²SCAN's search was repeated with twice the effort and another seed. Of their 60 forms, 49 kept their energy within 0.05 eV. Seven came out lower, by up to 0.4 eV (about 30% of r²SCAN's gap), and four higher, by up to 0.75. Forms in five compositions were relaxed again in cells eight times as large, in r²SCAN at the lower cutoff and with no new search. Some bare vacancies then gave their electrons to the band, and fell by 0.4 to 1.5 eV (30% of r²SCAN's gap or more), so the small cell can hold forms that a film wouldn't. They were all three neutral ones whose filled level lay within 0.3 eV of the conduction edge, three of 13 from there to 0.7, and seven of nine at +1 within 0.6, but none of 13 deeper forms. With electrons kept at the defect, 39 levels moved by 0.05 eV (root mean square; 4% of that gap), and 81 formation energies by 0.06, but 20 others, in which more than five atoms move over 0.5 Å, by 0.18 (15%). At the same structures, 16 r²SCAN levels differed in VASP by 0.04 eV, and 40 formation energies by 0.07 (root mean squares; 3 and 5% of the gap). From each method's conduction edge, 29 levels lay on average 0.57 eV higher in r²SCAN than in the RPA with G₀W₀'s edge, and 0.40 higher in HSE06 (19 and 14% of G₀W₀'s gap). DD-PBE0's and HISS's differed from the RPA's by 2 and 5% of it (root mean squares), though their gaps are 17% wider. Those tests were made before the hydroxyl was searched at −1. With about twice the starts its energy stayed within 0.05 eV at 17 of 24 sites, fell at six, by up to 0.3 eV (about 25% of r²SCAN's gap), and rose at one, by 0.4. A site then also starts from the whole cell's other minima, which lowered about one in eight, by a median of 0.3 eV and up to 1.2. Others may be missed by as much. In cells eight times as large, 20 forms with two electrons trapped beside one H were relaxed again too. Five of the nine whose filled level lay over r²SCAN's conduction edge or within 0.3 eV of it gave them to the band, but none of 11 deeper ones. With their electrons kept, their levels moved by 0.05 eV (root mean square; 3% of r²SCAN's gap). With the hydroxyl, 13 r²SCAN levels differed in VASP by 0.02 eV (2% of the gap), and 11 lay on average 0.57 eV over the RPA's, HSE06's 0.36 over, DD-PBE0's 0.04 under and HISS's 0.06 over (19, 12, 1 and 2% of G₀W₀'s gap). The correction for images puts its whole charge at the H, which by a model of two point charges lowers its level by about 0.02 eV.", "lab_check": "We found no measured thermodynamic level or formation energy of this defect in an amorphous film, so those and their trends with composition are unchecked. r²SCAN and HSE06 make H a shallow donor in crystalline ZnO, In₂O₃ and β-Ga₂O₃, as H or muonium is observed to be, while DD-PBE0 and HISS put its (+1/−1) level 0.3 eV under β-Ga₂O₃'s conduction edge. In dense amorphous InGaZnO₄ each method makes the lowest H⁺ stabler than the lowest H⁻ up to the conduction edge, in all eight cells, and in HSE06 no neutral atom was stable at any of 58 sites, as measured carriers and muons imply. A hydroxyl beside two trapped electrons, which was searched after that check, is stabler than the cell's lowest H⁺ at the edge in one of them in DD-PBE0 and HISS, and in none in r²SCAN or HSE06. With no bar set, H⁻'s filled level there (at the 50 or so sites where it stood out from the valence band) was on average 27% shallower in HSE06 than a measured state that grows with H but may be OH's, and 3 to 6% deeper in HISS and DD-PBE0. Five of hydrogen's harmonic wavenumbers in crystalline ZnO and In₂O₃ were 5.3% from measured ones in r²SCAN (root mean square, with the stretches' anharmonicity taken out), which just misses our bar of 5%. HSE06's gap of amorphous InGaZnO₄ is 21% under measured ones, and DD-PBE0's and HISS's are 8 to 9% over.", "cell": {"atoms": "In36 Ga12 Zn24 O96", "side_Å": 12.87, "film's_density_g/cm³": 6.19}, "site": "cell 2, site 140, an O that was chosen at random, apart from its cell's others", "cell's_gap_eV": {"r²SCAN": 1.08, "HSE06": 2.16, "DD-PBE0": 2.94, "HISS": 3.06, "HSE06, relaxed": 2.2}, "calculated_static_permittivity_in_the_correction": 13.9, "charges": [{"charge": "+1", "starting_structures": "62, of which 9 went to another place or bonding", "hydrogen_is": "a hydroxyl", "hydrogen": [{"nearest_O_Å": 1.007, "next_O_Å": 1.53, "between_those_O_Å": 2.53, "nearest_O's_metals": "Zn at 2.01 Å (5 O), Zn at 2.04 Å (4 O), Zn at 2.08 Å (5 O)", "Bader_charge_e": 0.61}], "from_the_chosen_site_Å": 3.0, "film's_change": {"furthest_move": "Ga by 0.83 Å", "move_over_0.5_Å": "1 Ga", "bonds_broken": "1 In–O, 2 Ga–O and 1 Zn–O", "bonds_made": "1 Ga–O"}, "atoms_within_3.5_Å_xyz": "H 0.00 0.00 0.00; O -0.35 0.76 0.56; O 0.49 -1.13 -0.90; Zn -2.26 0.39 0.06; Zn 0.78 0.28 2.19; Zn 1.00 2.32 0.31; In 0.28 0.38 -2.53; In 2.49 -0.92 -0.25; O 2.31 0.81 1.09; O -1.80 0.13 -2.19; In -0.79 -2.71 -0.39; O -2.37 -1.61 0.57; O 1.11 2.19 -1.66; O 0.18 -1.31 2.95; O 2.63 0.08 -2.09", "H's_wavenumbers_cm⁻¹": [2831, 1240, 1081], "formation_energy_eV": {"r²SCAN": -1.31, "HSE06": -1.18, "DD-PBE0": -0.85, "HISS": -0.89, "HSE06, relaxed": -1.1}, "of_which_the_images'_correction_in_r²SCAN_eV": 0.08, "to_add_for_a_free_energy_eV": {"for its H, against 0.05 bar of H₂": {"250 °C": 0.56}}}, {"charge": "0", "searched_without": "any start from the hydroxyl beside trapped electrons, which with one electron may be a form too, and the lowest", "starting_structures": "2, of which 1 gave electrons to the conduction band", "hydrogen_is": "H on metal", "hydrogen": [{"nearest_O_Å": 2.238, "its_metals": "Zn at 1.73 Å (4 O)", "Bader_charge_e": -0.1}], "from_the_chosen_site_Å": 2.39, "film's_change": {"furthest_move": "O by 0.89 Å", "move_over_0.5_Å": "1 O", "bonds_broken": "1 Zn–O", "bonds_made": "1 Ga–O"}, "formation_energy_eV": {"r²SCAN": 2.27, "HSE06": 2.51, "DD-PBE0": 2.51, "HISS": 2.6}}, {"charge": "−1", "searched_as": "H⁻ on metal", "starting_structures": "45, of which 20 gave electrons to the conduction band and 3 went to another place or bonding", "hydrogen_is": "H on metal", "hydrogen": [{"nearest_O_Å": 2.399, "its_metals": "Zn at 1.77 Å (4 O), In at 1.88 Å (5 O)", "Bader_charge_e": -0.45}], "from_the_chosen_site_Å": 2.67, "film's_change": {"furthest_move": "O by 1.49 Å", "move_over_0.5_Å": "1 O", "bonds_broken": "1 In–O and 1 Zn–O", "bonds_made": "2 Ga–O"}, "atoms_within_3.5_Å_xyz": "H 0.00 0.00 0.00; Zn -1.20 1.30 -0.10; In 0.27 -1.77 -0.55; O 0.54 -0.74 2.22; Zn -1.43 -0.70 1.97; O -2.59 0.08 0.60; In 2.39 0.17 1.19; O 0.32 -0.93 -2.49; O -1.36 1.21 -2.08; O 2.50 0.88 -0.84; O 2.31 -1.79 0.34; O -0.43 2.78 0.90; O -1.73 -2.22 -1.24; Ga 0.38 0.72 -3.22; In -2.12 -0.66 -2.65", "H's_wavenumbers_cm⁻¹": [1438, 904, 685], "highest_filled_Kohn–Sham_level_with_over_8%_on_H,_where_near_or_over_the_valence_edge_eV": {"r²SCAN": -0.88, "HSE06": -1.8, "DD-PBE0": -2.57, "HISS": -2.6, "HSE06, relaxed": -1.87}, "formation_energy_eV": {"r²SCAN": 1.6, "HSE06": 1.46, "DD-PBE0": 1.12, "HISS": 1.13, "HSE06, relaxed": 1.45}, "of_which_the_images'_correction_in_r²SCAN_eV": 0.1, "to_add_for_a_free_energy_eV": {"for its H, against 0.05 bar of H₂": {"100 °C": 0.3, "250 °C": 0.42}}}, {"charge": "−1", "searched_as": "a hydroxyl beside two trapped electrons", "starting_structures": "92, of which 68 gave electrons to the conduction band, 4 went to another place or bonding and 1 trapped their charge elsewhere in the film", "hydrogen_is": "a hydroxyl", "hydrogen": [{"nearest_O_Å": 0.975, "next_O_Å": 2.06, "between_those_O_Å": 2.98, "nearest_O's_metals": "Ga at 1.94 Å (5 O), In at 2.26 Å (7 O)", "Bader_charge_e": 0.59}], "trapped_electrons": {"of_the_highest_filled_level": "In with 4 O has 22% (and gains 0.69 e), In with 4 O has 13% (and gains 0.42 e)", "closest_of_those_metals": "In–In at 2.84 Å, against 3.70 in the perfect film"}, "from_the_chosen_site_Å": 3.15, "film's_change": {"furthest_move": "O by 2.13 Å", "move_over_0.5_Å": "2 O, 1 In, 2 Ga and 1 Zn", "bonds_broken": "3 In–O and 1 Ga–O", "bonds_made": "1 In–O, 2 Ga–O and 2 Zn–O"}, "atoms_within_3.5_Å_xyz": "H 0.00 0.00 0.00; O 0.19 -0.91 -0.30; O 0.39 2.01 0.26; Ga -0.73 -1.25 -1.97; O -1.84 0.65 1.54; O 1.23 0.18 2.20; In 1.08 -1.82 1.57; O -0.86 0.52 -2.47; Zn -2.46 -0.95 0.67; In 2.39 1.29 0.22; In -0.51 2.38 -1.57; O 2.81 -0.77 0.20; O -2.63 -0.91 -1.30; Zn 2.29 -1.33 -1.63; O -1.23 -2.39 1.61; O 2.30 0.97 -2.04; In -0.54 0.77 3.11; O -2.54 2.16 -1.06", "H's_wavenumbers_cm⁻¹": [3554, 1054, 680], "trapped_electrons'_Kohn–Sham_level_eV": {"r²SCAN": -0.58, "HSE06": -1.19, "DD-PBE0": -1.92, "HISS": -1.76, "HSE06, relaxed": -1.28}, "formation_energy_eV": {"r²SCAN": 0.45, "HSE06": 0.22, "DD-PBE0": -0.11, "HISS": 0.03, "HSE06, relaxed": 0.22}, "of_which_the_images'_correction_in_r²SCAN_eV": 0.07, "relaxed_at_+1,_in_r²SCAN_at_the_lower_cutoff": {"over_the_form_given_at_+1_eV": 0.8, "film's_furthest_atom_from_its_first_place_Å": 2.6}}], "level_(+1/−1)_from_the_conduction_edge_eV": {"r²SCAN": 0.88, "HSE06": 0.7, "DD-PBE0": 0.37, "HISS": 0.46, "HSE06, relaxed": 0.66}, "that_level_with_each_form_at_−1_eV": {"searched as H⁻ on metal": {"r²SCAN": 1.46, "HSE06": 1.32, "DD-PBE0": 0.98, "HISS": 1.01, "HSE06, relaxed": 1.27}, "searched as a hydroxyl beside two trapped electrons": {"r²SCAN": 0.88, "HSE06": 0.7, "DD-PBE0": 0.37, "HISS": 0.46, "HSE06, relaxed": 0.66}}, "stable_charge_at_the_conduction_edge,_before_any_hop": {"r²SCAN": "+1", "HSE06": "+1", "DD-PBE0": "+1", "HISS": "+1", "HSE06, relaxed": "+1"}, "those_methods_agree_on_it": true, "notes": ["At charge 0, in relaxed HSE06, the electrons lie in the conduction band, so there is no value.", "At charge 0, the program warns of gap_may_close in relaxed HSE06.", "At charge 0, relaxing in HSE06 led to another structure, with a move of 1.9 Å, so that has no value.", "In the first form at −1, the film doesn't go back once the defect is undone, but in r²SCAN stays 0.19 eV over where it began.", "In the second form at −1, the film doesn't go back once the defect is undone, but in r²SCAN stays 0.56 eV over where it began."], "note_on_the_runs": "A run of rough relaxations has up to four, with the time of all and the steps of the longest.", "run_times": ["rough r²SCAN relaxations of a search, in our DFT code, 34 runs (168 to 169 atoms): 39 to 697 s each on 8 vCPUs (AMD EPYC).", "relaxations with a learned potential, and not DFT, 2 runs (169 atoms): 4 to 5 s each on one shared H100.", "r²SCAN relaxation and single point, in our DFT code, 8 runs (168 to 169 atoms): 182 to 422 s each on 8 vCPUs (AMD EPYC, Intel Xeon).", "single points in HSE06, DD-PBE0, HISS, with the search for lower states, in our DFT code, 4 runs (168 to 169 atoms): 41 to 96 s each on one H200.", "HSE06 relaxation and single point, in our DFT code, 4 runs (168 to 169 atoms): 25 to 76 s each on one H200.", "r²SCAN force constants by finite differences, in our DFT code, 3 runs (169 atoms): 263 to 1,145 s each on 8 vCPUs (AMD EPYC, Intel Xeon).", "the molecule H₂ in each method, in our DFT code (2 atoms): 46 s on one H200.", "rough r²SCAN relaxations of a search, in our DFT code, 25 runs (168 to 169 atoms): 266 to 3,986 s each on 4 vCPUs (AMD EPYC, Intel Xeon).", "single points in HSE06, DD-PBE0, HISS, with the search for lower states, in our DFT code (169 atoms): 47 s on one H100.", "HSE06 relaxation and single point, in our DFT code (169 atoms): 25 s on one H100.", "single points in r²SCAN, HSE06, DD-PBE0, HISS, with the search for lower states, in our DFT code (168 atoms): 122 s on one H200.", "single points in HSE06, with the search for lower states, in our DFT code (168 atoms): 47 s on one H200."]}